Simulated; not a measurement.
{"formula": "Li2LaCeS4", "space_group": "P2/m", "property": "relaxed structure and formation energy", "method": {"name": "r²SCAN", "program": "dft", "known_error": "On compounds other than oxides and halides in our tests, it missed measured formation enthalpies by 0.06 eV per atom and volumes by 1.6% on average. Its competing phases and elements may have used any of our builds. Put on one zero, their energies agreed within 0.13 meV per atom in nine of ten, but about one magnetic run in fifty ended in another state."}, "notes": ["A learned potential took the relaxation's first steps, and DFT finished it. No distortion of lower symmetry was looked for, except any that an order of spins or orbitals brings, so the crystal may be unstable against one.", "The hull is built from a list of measured and predicted phases of these elements, in the same method. Most of those were relaxed by a learned potential and then loosely by DFT, which in a few left the potential's cell as it was.", "A label such as Li1 counts that element's sites, in the structure's order.", "The formation energy is relative to bcc Li, double hcp La, fcc Ce and orthorhombic S₈.", "Our list of phases has no other structure of this formula, so none was compared.", "r²SCAN leaves the 4f electron of trivalent Ce at the Fermi level, which can make an insulator a metal. A partly filled 4f shell has several states in r²SCAN, and a calculation can end in one that is up to 0.1 eV per atom above the lowest.", "Beside the open 4f shell of trivalent Ce, Eu or Yb, the gap in r²SCAN usually opens at the 4f levels, and was 4 to 8 times too narrow in our tests on five oxides.", "r²SCAN can choose the wrong magnetic order, or give one to a crystal that really has none.", "The moment on Ce is the spin alone, without the orbital moment, which opposes the spin and is usually larger."], "caution": "Some of these results are doubtful; see the notes after them.", "values": {"formation_energy_eV_per_atom": -2.067, "energy_above_hull_meV_per_atom": 52, "cohesive_energy_eV_per_atom": 4.93, "band_gap_eV": 0.68, "gap_is_direct": true, "least_direct_gap_eV": 0.68, "density_g_per_cm3": 3.81, "volume_Å3_per_atom": 22.93, "magnetic_order": "ferromagnetic", "kind_of_order_is_decided_in_this_method": false, "net_moment_μB_per_formula_unit": 1.0, "dimensions_of_bonding": 3, "is_polar": false, "nearest_neighbours_Å": {"Li–S": 2.81, "Ce–S": 2.85, "La–S": 2.88}, "neighbours": {"Li1": "6 S (4 at 2.83 and 2 at 2.84 Å) [LiS₆ octahedron, angles 85 to 95°]", "Li2": "6 S at 2.81 Å [LiS₆ octahedron, angles 86 to 94°]", "La": "6 S at 2.88 Å [LaS₆ octahedron]", "Ce": "6 S (2 at 2.85 and 4 at 2.86 Å) [CeS₆ octahedron]", "S1": "3 Li (2 at 2.81 and 1 at 2.84 Å), 1 Ce at 2.85 Å and 2 La at 2.88 Å", "S2": "3 Li (1 at 2.81 and 2 at 2.83 Å), 2 Ce at 2.86 Å and 1 La at 2.88 Å"}, "shortest_distances_of_other_pairs_Å": {"Li–La": 3.91, "Li–Ce": 3.91}, "lowest_mixture_of_other_formulas": [{"formula": "LiCeS2", "space_group": "Pnma", "share_of_atoms": 0.5, "formation_energy_eV_per_atom": -2.09, "structure_is_by_analogy": true}, {"formula": "LiLaS2", "space_group": "P2_1/c", "share_of_atoms": 0.5, "formation_energy_eV_per_atom": -2.147, "structure_is_from": "Alexandria"}], "energy_above_that_mixture_meV_per_atom": 52}, "structure": {"cell": {"a": 6.644, "b": 4.133, "c": 7.159, "beta": 111.07}, "sites": [["Li", "1a", 0, 0, 0], ["Li", "1f", 0, 0.5, 0.5], ["La", "1e", 0.5, 0.5, 0], ["Ce", "1g", 0.5, 0, 0.5], ["S", "2m", 0.2434, 0, 0.7449], ["S", "2n", 0.244, 0.5, 0.2506]], "relaxed_in": "r²SCAN", "before_relaxation": {"source": "a calculated one from the Alexandria database", "space_group": "P2/m", "cell": {"a": 6.614, "b": 4.116, "c": 7.126, "beta": 111}, "sites": [["Li", "1a", 0, 0, 0], ["Li", "1f", 0, 0.5, 0.5], ["La", "1e", 0.5, 0.5, 0], ["Ce", "1g", 0.5, 0, 0.5], ["S", "2m", 0.2427, 0, 0.7433], ["S", "2n", 0.2437, 0.5, 0.2526]]}}, "notes_on_the_results": {"notes": ["The lowest orders that were compared lie within 1 meV per magnetic atom of each other, so in this method the crystal would order only below about 10 K, if at all, unless other pairs of spins couple more strongly.", "Through its 6 S, Li1 shares edges with 6 Li, 4 La and 2 Ce, and corners with 6 Ce. Through its 6 S, Li2 shares edges with 6 Li, 2 La and 4 Ce, and corners with 6 La. Through its 6 S, La shares edges with 6 Li, 2 La and 4 Ce, and corners with 6 Li. Through its 6 S, Ce shares edges with 6 Li, 4 La and 2 Ce, and corners with 6 Li.", "The magnetic order is undecided, since the lowest states are too close to rank with confidence.", "The gap depends on the order: in r²SCAN and on the same k-points, another state, with opposed spins and no net moment, has a gap that is 0.08 eV wider.", "The band gap is direct, at the zone-boundary point k = (0.5, 0.5, −0.5). Both edges of the gap belong to the majority spin. The valence bands are as high at the zone-boundary point k = (0, 0.5, 0.5), to within 0.01 eV. Here k is in the reciprocal axes of the conventional cell."]}, "run_times": {"relaxation_and_ground_state": ["The learned potential PET-MAD, first guess at the structure, which DFT may not use (8 atoms): 15 s on 4 vCPUs (AMD EPYC).", "r²SCAN single point, 8 runs (spin-polarised): from 27 s (8 atoms, 60 k-points, light settings) to 58 s (8 atoms, 80 k-points, light settings) on 4 vCPUs (Intel Xeon), summing to 4.8 min.", "r²SCAN single point (8 atoms, 256 k-points, spin-polarised): 44 s on 16 vCPUs (Intel Xeon).", "r²SCAN relaxation, 3 runs (8 atoms, spin-polarised): from 51 s (96 k-points, 9 steps) to 83 s (240 k-points, 2 steps) on 16 vCPUs (Intel Xeon), summing to 3.3 min.", "r²SCAN single point, 7 runs (light settings): from 8 s (8 atoms, 60 k-points) to 36 s (16 atoms, 40 k-points, spin-polarised) on 4 vCPUs (Intel Xeon), summing to 2.6 min.", "r²SCAN relaxation (16 atoms, 120 k-points, spin-polarised, 2 steps): 11 s on 16 vCPUs (Intel Xeon).", "r²SCAN single point with band energies, 2 runs (8 atoms, 240 k-points, spin-polarised): 43 s (bands at 211 k-points) and 46 s (bands at 42 k-points) on 16 vCPUs (Intel Xeon).", "Together these used 2.0 vCPU-hours."]}}